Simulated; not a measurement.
{"formula": "HfVAl", "space_group": "Imma", "property": "magnetic moments under pressure", "method": {"name": "r²SCAN, from cells of slightly less and more volume with the shape and atoms relaxed, at 0 K", "program": "dft", "known_error": "In our tests of r²SCAN on three strongly magnetic metals, the net moment's fall with pressure was within 12% of the measured one in two of them, but three times too small in YFe₂, and in 29 crystals whose d ln m/d ln V was 1 or more, another meta-GGA found no magnetic order in half, and typically differed by a factor of two in the rest."}, "notes": ["r²SCAN can give V, Cr or Mn moments that are too large, or that the real metal lacks, and may then make it far too soft. In one test, on ten metals in which a third or more of the atoms were of those elements and had at least 1 μB, three bulk moduli were 24 to 43% below the measured ones, and the rest within 18%.", "The values leave out spin–orbit coupling.", "The remaining notes are on the crystal's structure and ground state.", "r²SCAN can give a metal moments that are too large, or that the real one lacks, and can choose the wrong order.", "r²SCAN's large moments on V made several metals' volumes over 5% too large in our tests."], "caution": "Some of these results are doubtful; see the notes after them.", "values": {"log_moment_slope_with_log_volume": 2.3, "hydrostatic_bulk_modulus_GPa": 117}, "structure": {"cell": {"a": 5.237, "b": 5.282, "c": 7.549}, "sites": [["Hf", "4e", 0, 0.25, 0.6154], ["V", "4c", 0.25, 0.25, 0.25], ["Al", "4a", 0, 0, 0]], "relaxed_in": "r²SCAN", "starting_structure": "a calculated one from the Alexandria database"}, "ground_state": {"method": "r²SCAN", "program": "dft", "energy_above_hull_meV_per_atom": 16, "magnetic_order": "antiferromagnetic"}, "notes_on_the_results": {"notes": ["With 2% less and more volume (steps of 0.02 in ln V), and the shape and atoms relaxed, in the same magnetic order, the pressure changes by +2.42 and −2.26 GPa, which is a bulk modulus of 117 GPa. Each 1% of volume changes a by 0.45%, b by 0.32% and c by 0.23%.", "The integral of the spin density's size, which is 0.88 μB per atom, changes by −4.78% when squeezed and by +4.41% when stretched, so d ln m/d ln V is 2.30.", "Its elastic constants didn't settle whether the structure is mechanically stable, and these results are for it with its symmetry kept."]}, "run_times": {"this_property": ["r²SCAN relaxation in a fixed cell, 6 runs (12 atoms, 420 k-points, spin-polarised): from 29 s to 69 s (both of those: 1 step) on 16 vCPUs, summing to 4.3 min."]}}